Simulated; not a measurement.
{"formula": "Cs2CuF6", "space_group": "I4/mmm", "property": "band gap", "method": {"name": "HSE06, without phonons or spin–orbit coupling", "program": "dft", "known_error": "In our tests on 44 magnetic insulators of 3d metals, HSE06 missed the measured gap, mostly an edge of absorption, by 0.7 eV on average, and was usually too wide."}, "notes": ["HSE06 can hold up moments and open a false gap in a compound of more than divalent copper that is really a metal.", "Coordinates of k are in the reciprocal axes of the conventional cell.", "The remaining notes are on the crystal's structure and ground state.", "r²SCAN can choose the wrong magnetic order, or give one to a crystal that really has none."], "caution": "The crystal's structure or ground state is in some doubt; see the notes after the results.", "values": {"band_gap_eV": 1.98, "gap_type": "direct", "valence_top_at": "zone-boundary point k = (0, 0, 1)", "conduction_bottom_at": "zone-boundary point k = (0, 0, 1)", "least_direct_gap_eV": 1.98, "sizes_of_the_largest_moments_within_atomic_spheres_μB": {"Cu": 0.52, "F": 0.14}}, "structure": {"cell": {"a": 6.425, "c": 8.615}, "sites": [["Cs", "4d", 0, 0.5, 0.25], ["Cu", "2a", 0, 0, 0], ["F", "4e", 0, 0, 0.2038], ["F", "8h", 0.2047, 0.2047, 0]], "relaxed_in": "r²SCAN", "starting_structure": "a measured one from the Crystallography Open Database"}, "ground_state": {"method": "r²SCAN", "program": "dft", "energy_above_hull_meV_per_atom": 0, "band_gap_eV": 0.31, "magnetic_order": "ferromagnetic", "kind_of_order_is_decided_in_this_method": false}, "notes_on_the_results": {"notes": ["Both edges belong to the majority spin.", "The remaining notes are on the crystal's structure and ground state.", "The crystal's relaxation began in space group Fm-3m with 9 atoms in the primitive cell, and didn't keep that symmetry.", "Learned potentials relaxed some other structures of this formula and put them higher, and DFT didn't calculate them, so one may still be lower.", "The magnetic order is undecided, since the lowest states are too close to rank with confidence."]}, "run_times": {"this_property": ["HSE06 single point with band energies (9 atoms, 75 k-points, bands at 4 k-points, spin-polarised): 37 s on 16 vCPUs (AMD EPYC)."]}}